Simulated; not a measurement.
{"formula": "RbLi2CeBr6", "space_group": "R-3", "property": "Bader charges", "method": {"name": "r²SCAN+U (U = 1 eV on Ce), with Bader's analysis of the density", "program": "our DFT code", "known_error": "In our tests on over 100 crystals, our DFT code's and VASP's mean charges of an element differed by 0.01 e in the median, and by about 0.3 e at most, in perchlorates, where our DFT code's match a calculation with all the electrons."}, "notes": ["A Bader charge is not an oxidation state: in a salt it's usually smaller, and in an alloy it also counts how the atoms share the space.", "Our own script averages the atoms' charges, and gives any maximum of the density on a bond between two like atoms of a non-metal or metalloid to those atoms.", "The remaining notes are on the crystal's structure and ground state.", "In our tests on UO₂, CeO₂ and CeF₃, the gap in r²SCAN+U was about 1 to 3 eV too narrow (against the measured gaps in Chen and Kaltsoyannis, J. Phys. Chem. C 126, 11426, 2022; Lukens et al., Chemical Science, 2023; and Itoh et al., Journal of Luminescence, 2009).", "r²SCAN+U can choose the wrong magnetic order, or give one to a crystal that really has none."], "caution": "The crystal's structure or ground state is in some doubt; see the notes after the results.", "values": {"mean_charges_e": {"Rb": 0.88, "Li": 0.92, "Ce": 2.0, "Br": -0.79}, "mean_basin_volumes_Å3": {"Rb": 29.2, "Li": 4.1, "Ce": 20.9, "Br": 41.4}}, "structure": {"cell": {"a": 7.091, "c": 24.856}, "sites": [["Rb", "3a", 0, 0, 0], ["Li", "6c", 0, 0, 0.1707], ["Ce", "3b", 0, 0, 0.5], ["Br", "18f", 0.0003, 0.3472, 0.4369]], "relaxed_in": "r²SCAN+U (U = 1 eV on Ce)", "starting_structure": "a calculated one from the Alexandria database"}, "ground_state": {"method": "r²SCAN+U", "program": "our DFT code", "energy_above_hull_meV_per_atom": 31, "magnetic_order": "ferromagnetic", "kind_of_order_is_decided_in_this_method": false}, "notes_on_the_results": {"notes": ["The basins leave out 15% of the cell, where the density is under 0.001 electrons per bohr³.", "The remaining notes are on the crystal's structure and ground state.", "The magnetic order is undecided, since the lowest states are too close to rank with confidence. The spins lie 7.1 Å or more apart and hardly couple, so they would be paramagnetic at all but the lowest temperatures."]}, "run_times": {"this_property": ["Our DFT code, r²SCAN+U single point with Bader charges (10 atoms, 128 k-points, spin-polarised): 23 s on 16 vCPUs (Intel Xeon)."]}}